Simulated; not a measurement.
{"formula": "Cu2(OH)3Cl", "space_group": "P2_1/m", "property": "magnetic ground state among collinear orders", "method": {"name": "r²SCAN+rVV10", "program": "dft", "known_error": "On insulators without a U in our tests, it told rightly whether a magnet has a net moment or is an antiferromagnet in 124 of 135, missed measured ordered moments by 0.4 μB on average, and gave an order to 9 of 22 that really have none. Its competing phases and elements may have used one too. Put on one zero, their energies agreed within 0.13 meV per atom in nine of ten, but about one magnetic run in fifty ended in another state."}, "notes": ["The moments are spins alone, and a site's is that within a sphere whose radius is about 0.4 of its atom's shortest bond.", "A label such as Cu1 counts that element's sites, in the structure's order.", "Without a U, the gap in r²SCAN+rVV10 of a compound with moments on an open d shell can be several times too narrow."], "caution": "Some of these results are doubtful; see the notes after them.", "values": {"magnetic_order": "antiferromagnetic", "kind_of_order_is_decided_in_this_method": true, "net_moment_μB_per_formula_unit": 0.0, "site_moments_μB": {"Cu1": [0.68, -0.68], "Cu2": [0.69, -0.69], "O1": [0.07, -0.07], "O2": [0.04, -0.04]}, "list_of_orders": [{"order": "the ground state's order (spins opposed in none of the Cu1–Cu1 pairs at 3.02 Å, all of the Cu2–Cu2 pairs at 3.02 Å, all of the Cu1–Cu1 pairs at 5.61 Å, all at 5.67 Å and none of the Cu1–Cu2 pairs at 6.31 Å)", "energy_meV_per_magnetic_atom": -7.7}, {"order": "spins opposed in none of the Cu1–Cu1 pairs at 3.02 Å, all of the Cu2–Cu2 pairs at 3.02 Å, all of the Cu1–Cu1 pairs at 5.61 Å, none at 5.67 Å and all of the Cu1–Cu2 pairs at 6.31 Å", "energy_meV_per_magnetic_atom": -7.3}, {"order": "spins opposed in none of the Cu1–Cu1 pairs at 3.02 Å, all of the Cu2–Cu2 pairs at 3.02 Å, none of the Cu1–Cu1 pairs at 5.61 Å, none at 5.67 Å and half of the Cu1–Cu2 pairs at 6.31 Å", "energy_meV_per_magnetic_atom": -5.2}, {"order": "spins opposed in all of the Cu1–Cu1 pairs at 3.02 Å, all of the Cu2–Cu2 pairs at 3.02 Å, none of the Cu1–Cu1 pairs at 5.61 Å, all at 5.67 Å and half of the Cu1–Cu2 pairs at 6.31 Å", "energy_meV_per_magnetic_atom": -2.1}, {"order": "parallel spins", "energy_meV_per_magnetic_atom": 0}]}, "structure": {"cell": {"a": 5.674, "b": 6.053, "c": 5.606, "beta": 93.36}, "sites": [["Cu", "2a", 0, 0, 0], ["Cu", "2e", 0.0134, 0.25, 0.4974], ["O", "2e", 0.8264, 0.25, 0.8759], ["O", "4f", 0.1428, 0.5056, 0.6843], ["H", "2e", 0.6671, 0.25, 0.9309], ["H", "4f", 0.3132, 0.5314, 0.6999], ["Cl", "2e", 0.3765, 0.25, 0.2103]], "relaxed_in": "r²SCAN+rVV10", "starting_structure": "a calculated one from the Materials Project"}, "ground_state": {"method": "r²SCAN+rVV10", "program": "dft", "energy_above_hull_meV_per_atom": 6}, "notes_on_the_results": {"notes": ["By their coarse meshes of k-points, the list's energies can be several meV off.", "The crystal lies 6 meV per atom above another structure of this formula, one from the Materials Project in space group P2_1/c.", "Spins are opposed in all of the Cu2–Cu2 pairs at 3.03 Å and in none of the Cu1–Cu2 pairs at 3.17 Å.", "This is the lowest state found from 15 collinear starts. The list's distances and energies, per Cu, are from rougher runs with fewer k-points, on the structure relaxed from parallel spins. With the two compared states relaxed and with the full k-points, this state lies 8.4 meV per Cu below parallel spins. The list leaves out further states, from −3.6 up."]}}